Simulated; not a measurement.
{"formula": "C28H24CoN6O8", "space_group": "P-1", "property": "electric field gradients and quadrupole couplings", "method": {"name": "r²SCAN+rVV10", "program": "dft", "known_error": "In our tests on 74 crystals, none a known magnet or with a U, 83 quadrupole couplings lay typically 10% from the measured ones, but small ones can be far off, and in four salts with nearly degenerate d orbitals Fe's Mössbauer splittings were mostly 1.6 to 3 times too large."}, "notes": ["The gradients are for atoms at rest. Vzz is the tensor's principal value of largest size. A coupling is the size of eQVzz/h, for the isotope's tabulated quadrupole moment Q (Stone, IAEA, INDC(NDS)-0833, 2021). A site's number counts its element's sites in the structure's order.", "The gradients are those of the magnetic state, whose order, uneven filling of the orbitals or slight distortion can give a site a gradient or an asymmetry that the structure's symmetry forbids. Where it makes a site's atoms differ, the largest is given. An NQR line leaves out the hyperfine field of that order, which would split it.", "Our tests had no ²H, and no ¹⁴N in a molecule. Where water or a CH₃, NH₃ or NH₄ group turns, a measured coupling is an average, and can be far smaller.", "The remaining notes are on the crystal's structure and ground state.", "Without a U, the gap in r²SCAN+rVV10 of a compound with moments on an open d shell can be several times too narrow.", "r²SCAN+rVV10 can choose the wrong magnetic order, or give one to a crystal that really has none."], "caution": "Some of these results are doubtful; see the notes after them.", "values": {"sites": {"N1": {"Vzz_1e21_V_per_m2": -7.42, "asymmetry": 0.23, "isotope": "14N", "quadrupole_coupling_size_MHz": 3.67, "highest_NQR_line_MHz": 2.96}, "N2": {"Vzz_1e21_V_per_m2": -5.83, "asymmetry": 0.34, "isotope": "14N", "quadrupole_coupling_size_MHz": 2.88, "highest_NQR_line_MHz": 2.41}, "N3": {"Vzz_1e21_V_per_m2": -8.23, "asymmetry": 0.09, "isotope": "14N", "quadrupole_coupling_size_MHz": 4.07, "highest_NQR_line_MHz": 3.14}, "H1": {"Vzz_1e21_V_per_m2": 2.82, "asymmetry": 0.06, "isotope": "2H", "quadrupole_coupling_size_MHz": 0.195, "highest_NQR_line_MHz": 0.149}, "H2": {"Vzz_1e21_V_per_m2": 2.8, "asymmetry": 0.04, "isotope": "2H", "quadrupole_coupling_size_MHz": 0.193, "highest_NQR_line_MHz": 0.147}, "H3": {"Vzz_1e21_V_per_m2": 2.93, "asymmetry": 0.07, "isotope": "2H", "quadrupole_coupling_size_MHz": 0.203, "highest_NQR_line_MHz": 0.155}, "H4": {"Vzz_1e21_V_per_m2": 2.87, "asymmetry": 0.05, "isotope": "2H", "quadrupole_coupling_size_MHz": 0.198, "highest_NQR_line_MHz": 0.151}, "H5": {"Vzz_1e21_V_per_m2": 2.73, "asymmetry": 0.07, "isotope": "2H", "quadrupole_coupling_size_MHz": 0.189, "highest_NQR_line_MHz": 0.145}, "H6": {"Vzz_1e21_V_per_m2": 2.81, "asymmetry": 0.05, "isotope": "2H", "quadrupole_coupling_size_MHz": 0.194, "highest_NQR_line_MHz": 0.148}, "H7": {"Vzz_1e21_V_per_m2": 2.74, "asymmetry": 0.15, "isotope": "2H", "quadrupole_coupling_size_MHz": 0.19, "highest_NQR_line_MHz": 0.149}, "H8": {"Vzz_1e21_V_per_m2": 3.31, "asymmetry": 0.18, "isotope": "2H", "quadrupole_coupling_size_MHz": 0.229, "highest_NQR_line_MHz": 0.182}, "H9": {"Vzz_1e21_V_per_m2": 3.79, "asymmetry": 0.09, "isotope": "2H", "quadrupole_coupling_size_MHz": 0.262, "highest_NQR_line_MHz": 0.203}, "H10": {"Vzz_1e21_V_per_m2": 2.85, "asymmetry": 0.04, "isotope": "2H", "quadrupole_coupling_size_MHz": 0.197, "highest_NQR_line_MHz": 0.15}, "H11": {"Vzz_1e21_V_per_m2": 3.02, "asymmetry": 0.19, "isotope": "2H", "quadrupole_coupling_size_MHz": 0.209, "highest_NQR_line_MHz": 0.167}, "H12": {"Vzz_1e21_V_per_m2": 2.76, "asymmetry": 0.06, "isotope": "2H", "quadrupole_coupling_size_MHz": 0.191, "highest_NQR_line_MHz": 0.146}, "Co": {"Vzz_1e21_V_per_m2": -12.5, "asymmetry": 0.96, "Vzz_axis": "at 67° to its shortest bond (to O)", "isotope": "59Co", "quadrupole_coupling_size_MHz": 127, "highest_NQR_line_MHz": 24.4}, "C1": {"Vzz_1e21_V_per_m2": 3.84, "asymmetry": 0.06}, "C2": {"Vzz_1e21_V_per_m2": 3.62, "asymmetry": 0.33}, "C3": {"Vzz_1e21_V_per_m2": 3.35, "asymmetry": 0.08}, "C4": {"Vzz_1e21_V_per_m2": 3.07, "asymmetry": 0.03}, "C5": {"Vzz_1e21_V_per_m2": 3.56, "asymmetry": 0.8}, "C6": {"Vzz_1e21_V_per_m2": 3.44, "asymmetry": 0.73}, "C7": {"Vzz_1e21_V_per_m2": 2.86, "asymmetry": 0.34}, "C8": {"Vzz_1e21_V_per_m2": 2.35, "asymmetry": 0.47}, "C9": {"Vzz_1e21_V_per_m2": 3.04, "asymmetry": 0.25}, "C10": {"Vzz_1e21_V_per_m2": 3.59, "asymmetry": 0.26}, "C11": {"Vzz_1e21_V_per_m2": 3.44, "asymmetry": 0.08}, "C12": {"Vzz_1e21_V_per_m2": -2.22, "asymmetry": 0.35}, "C13": {"Vzz_1e21_V_per_m2": 3.2, "asymmetry": 0.3}, "C14": {"Vzz_1e21_V_per_m2": -3.61, "asymmetry": 0.08}, "O1": {"Vzz_1e21_V_per_m2": -11.9, "asymmetry": 0.69, "isotope": "17O", "quadrupole_coupling_size_MHz": 7.37, "highest_NQR_line_MHz": 2.05}, "O2": {"Vzz_1e21_V_per_m2": -12.3, "asymmetry": 0.6, "isotope": "17O", "quadrupole_coupling_size_MHz": 7.59, "highest_NQR_line_MHz": 2.15}, "O3": {"Vzz_1e21_V_per_m2": -12.0, "asymmetry": 0.91, "isotope": "17O", "quadrupole_coupling_size_MHz": 7.41, "highest_NQR_line_MHz": 1.99}, "O4": {"Vzz_1e21_V_per_m2": -14.1, "asymmetry": 0.52, "isotope": "17O", "quadrupole_coupling_size_MHz": 8.72, "highest_NQR_line_MHz": 2.5}}}, "structure": {"cell": {"a": 7.674, "b": 9.751, "c": 9.748, "alpha": 76.75, "beta": 82.24, "gamma": 71.5}, "sites": [["N", "2i", 0.0036, 0.2155, 0.9138], ["N", "2i", 0.3518, 0.5596, 0.8558], ["N", "2i", 0.4337, 0.6892, 0.3699], ["H", "2i", 0.0311, 0.6088, 0.7531], ["H", "2i", 0.0651, 0.8025, 0.4935], ["H", "2i", 0.1279, 0.276, 0.6394], ["H", "2i", 0.2381, 0.4666, 0.2811], ["H", "2i", 0.2457, 0.722, 0.1769], ["H", "2i", 0.2562, 0.1721, 0.9928], ["H", "2i", 0.2396, 0.8893, 0.834], ["H", "2i", 0.2599, 0.6405, 0.7938], ["H", "2i", 0.3652, 0.8409, 0.9628], ["H", "2i", 0.4011, 0.0542, 0.2214], ["H", "2i", 0.4465, 0.5905, 0.8963], ["H", "2i", 0.4069, 0.8627, 0.6474], ["Co", "1a", 0, 0, 0], ["C", "2i", 0.025, 0.4981, 0.7987], ["C", "2i", 0.0346, 0.09, 0.2658], ["C", "2i", 0.0793, 0.1834, 0.4737], ["C", "2i", 0.126, 0.5429, 0.2205], ["C", "2i", 0.1321, 0.6851, 0.1613], ["C", "2i", 0.1491, 0.2551, 0.9321], ["C", "2i", 0.1559, 0.1228, 0.3545], ["C", "2i", 0.1662, 0.3952, 0.8768], ["C", "2i", 0.1861, 0.2284, 0.5476], ["C", "2i", 0.3301, 0.4278, 0.9122], ["C", "2i", 0.3416, 0.104, 0.312], ["C", "2i", 0.3705, 0.2148, 0.501], ["C", "2i", 0.4489, 0.1508, 0.3839], ["C", "2i", 0.4789, 0.2669, 0.5728], ["O", "2i", 0.1097, 0.0039, 0.1816], ["O", "2i", 0.1357, 0.844, 0.722], ["O", "2i", 0.2731, 0.9242, 0.9125], ["O", "2i", 0.438, 0.334, 0.9963]], "relaxed_in": "r²SCAN+rVV10", "starting_structure": "a measured one from the Crystallography Open Database"}, "ground_state": {"method": "r²SCAN+rVV10", "program": "dft", "energy_above_hull_meV_per_atom": 199, "magnetic_order": "ferromagnetic", "kind_of_order_is_decided_in_this_method": false}, "notes_on_the_results": {"notes": ["By Löwdin's projections, Co's d orbitals hold 7.24 electrons, and dxy + dx²−y² − (dxz + dyz)/2 − dz² is −0.36, with z along the axis of Vzz. These counts move charge from anions to cations, so they compare only between sites with like neighbours, and to about 0.03 electron. A positive imbalance makes Vzz more positive, but uneven p orbitals, which aren't counted, often outweigh it.", "Where the asymmetry is near 1, Vzz's sign and axis say little.", "The remaining notes are on the crystal's structure and ground state.", "Its volume ends 7% smaller than in the measured structure from which it began. The calculation leaves out thermal and zero-point expansion.", "The magnetic order is undecided, since the lowest states are too close to rank with confidence. The spins lie 7.7 Å or more apart and hardly couple, so they would be paramagnetic at all but the lowest temperatures.", "With one of its ions in another spin state, the crystal lies about as low, and the real one may be in that state."]}, "run_times": {"this_property": ["r²SCAN+rVV10 single point with electric field gradients (67 atoms, 64 k-points, spin-polarised): 3.6 min on 16 vCPUs (Intel Xeon).", "r²SCAN+rVV10 single point (67 atoms, 64 k-points, spin-polarised): 2.7 min on 16 vCPUs (AMD EPYC).", "Together these used 1.7 vCPU-hours."]}}